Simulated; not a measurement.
{"formula": "La3ZnGa3", "space_group": "C2/m", "property": "orbital make-up of the electronic states", "method": {"name": "r²SCAN, with Löwdin's projections of the states", "program": "our DFT code", "known_error": "In our tests on 61 crystals, our DFT code and VASP agreed within 0.05 eV on a centre and 1 point on a share nine times in ten, but another choice of orbitals often changes a share by 10 to 60% of itself, and typically moves a centre by 0.1 eV, or by 0.3 for an early metal's d and 0.7 for a metal's p."}, "notes": ["Our DFT code projects the states on free atoms' orbitals, made orthogonal by Löwdin's method, and our own script averages over energy, so counts and shares are approximate.", "A shell's centre is the mean energy of the middle 80% of its filled states, over all its element's atoms, and its marks are the means around their 10% and 90% points. Its count includes its share of the bonds, so a formally empty shell has one too.", "In our tests against measurement (in arXiv:1505.05245 and arXiv:2007.11150), r²SCAN put the d states of Zn and Cd 1.6 to 3.2 eV too high.", "Energies are from the Fermi level, and states are counted down to −12 eV, or −17 for La 5d, Zn 3d, Ga 4s and Ga 4p. A shell may have gaps between its marks, so its centre is a mean and needn't be a level. Weight in a distant band can pull a mark far out, and the centre too.", "Densities of states are of both spins, and are converged to about 5%, except beside narrow peaks and in dips. Those at the Fermi level are averaged over about 0.1 eV, so beside a steep edge they take in its tail.", "The rest of the states lies in shells that aren't named, such as most elements' outer s, or in no orbital, as between the atoms. Most metals' empty p shells aren't projected on, so their neighbours' counts and shares take in part of that weight.", "The d shell of La is wide enough to take in part of the neighbours' states, so its weight in the filled states and at the Fermi level can be too high.", "The f shell of La is empty in the free atom, so its count is mixed in from other states, and its weight in the filled states and at the Fermi level depends much on the projection."], "caution": "The crystal's structure or ground state is in some doubt; see the notes after the results.", "values": {"filled_shells": {"La 5d": {"electrons_per_atom": 2.1, "centre_eV": -1.66, "lower_mark_eV": -5.8, "upper_mark_eV": -0.3}, "La 4f": {"electrons_per_atom": 0.1, "centre_eV": -1.04, "lower_mark_eV": -4.0, "upper_mark_eV": -0.2}, "Zn 3d": {"electrons_per_atom": 9.9, "centre_eV": -7.25, "lower_mark_eV": -7.5, "upper_mark_eV": -7.0}, "Ga 4s": {"electrons_per_atom": 1.2, "centre_eV": -5.99, "lower_mark_eV": -7.7, "upper_mark_eV": -3.1}, "Ga 4p": {"electrons_per_atom": 2.3, "centre_eV": -1.62, "lower_mark_eV": -5.2, "upper_mark_eV": -0.4}}, "states_at_the_fermi_level_per_eV_per_atom": 0.57, "mean_states_per_eV_per_atom_in_ranges_from_the_fermi_level": {"−1.5 to 0 eV": 0.85, "−0.3 to 0 eV": 0.68, "0 to 0.3 eV": 0.59, "0 to 1.5 eV": 0.67}, "shares_at_the_fermi_level_percent": {"La 5d": 57, "Ga 4p": 28, "La 4f": 6, "Ga 4s": 1, "the rest": 8}, "states_at_the_fermi_level_per_eV_per_atom_of_its_element": {"La 5d": 0.76, "La 4f": 0.076, "Zn 3d": 0.01, "Ga 4s": 0.017, "Ga 4p": 0.37}}, "structure": {"cell": {"a": 11.109, "b": 4.621, "c": 14.954, "beta": 110.79}, "sites": [["La", "4i", 0.0564, 0, 0.3873], ["La", "4i", 0.0947, 0, 0.9168], ["La", "4i", 0.2561, 0, 0.2218], ["Zn", "4i", 0.243, 0, 0.6082], ["Ga", "4i", 0.3716, 0, 0.4582], ["Ga", "4i", 0.3919, 0, 0.9271], ["Ga", "4i", 0.4436, 0, 0.7662]], "relaxed_in": "r²SCAN", "starting_structure": "a calculated one from the Alexandria database"}, "ground_state": {"method": "r²SCAN", "program": "our DFT code", "energy_above_hull_meV_per_atom": 15, "magnetic_order": "ferromagnetic", "kind_of_order_is_decided_in_this_method": false}, "notes_on_the_results": {"notes": ["Within 1.5 eV of the Fermi level the density of states, per eV and atom and averaged over about 0.1 eV, is highest (1.05) at −0.45 eV. It stays above half of that from −1.83 to +0.08 eV, which reaches beyond those 1.5 eV. Within 1.5 eV of the Fermi level it is lowest (0.52) at +0.10 eV.", "The remaining notes are on the crystal's structure and ground state.", "The magnetic order is undecided, since a rougher run with opposed spins, which are slight within the atomic spheres, ended near or below parallel spins and wasn't followed up. DFT often gives a metal weak moments that the real one lacks, so this one's may not be real."]}, "run_times": {"this_property": ["Our DFT code, r²SCAN single point with density of states (14 atoms, 9×9×9 k-mesh, 16×16×16 k-mesh for the density of states, spin-polarised): 7.0 min on 16 vCPUs (AMD EPYC)."]}}